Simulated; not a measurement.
{"formula": "CuAlBr4", "space_group": "P-42c", "property": "point defect", "of": {"defect": "Ni on Cu's site"}, "method": {"name": "r²SCAN+rVV10 supercell at one k-point, searched from several starting structures in PBEsol, corrected for its size, and set against HSE06's band edges", "program": "VASP 6.6.1, with our DFT code for the band edges and the permittivity, and pydefect 0.10.1 for the correction", "known_error": "Twenty-nine levels of Ti to Cu, nearly all in tetrahedral semiconductors, were 0.2 eV from measured ones on average, but both in gaps of over 3.5 eV were 0.8 too high; formation energies were 0.5 eV off for Schottky and Frenkel pairs, nearly all in halides, and a like calculation of neutral oxygen vacancies was 0.8 eV off."}, "notes": ["Charges from +3 to −3 were calculated, in a supercell of 48 atoms whose images lie 11.2 Å apart. There, at one mean-value k-point, away from Γ, VASP relaxed 33 defect structures with PBEsol, and then, with r²SCAN+rVV10, the best at each charge that the defect held. A relaxation stops, often at its first step in the second functional, once it is predicted to gain under 4 meV more in the first or 8 meV in the second, and that gain is counted. One that runs out of steps may have up to 50 meV left. The size correction (after Kumagai and Oba) uses a static permittivity of 4.6 to 5.6 by axis.", "Only the nearest neighbours are listed, so longer bonds may be left out.", "The remaining notes are on the crystal's structure and ground state.", "r²SCAN+rVV10 puts Cu's and Ag's filled d levels too high, so such a compound's gap is typically 1 to 2 eV too narrow, and can close."], "caution": "Some of these results are doubtful; see the notes after them.", "values": {"stable_charges": null, "transition_levels": null, "formation_energy_with_fermi_level_at_valence_band_top_eV": null, "formation_energy_with_fermi_level_in_mid_gap_eV": null}, "structure": {"cell": {"a": 5.617, "c": 10.573}, "sites": [["Cu", "2e", 0, 0, 0], ["Al", "2b", 0.5, 0, 0.25], ["Br", "8n", 0.2479, 0.265, 0.6267]], "relaxed_in": "r²SCAN+rVV10", "starting_structure": "a measured one from the Crystallography Open Database"}, "ground_state": {"method": "r²SCAN+rVV10", "program": "our DFT code", "energy_above_hull_meV_per_atom": 0, "magnetic_order": "none"}, "notes_on_the_results": {"notes": ["The band edges are HSE06's, by our DFT code, 4.0 eV apart. Aligned by the mean electrostatic potential, HSE06's valence-band top lies 1.06 eV below r²SCAN+rVV10's, and its conduction-band bottom 0.22 eV above r²SCAN+rVV10's, whose gap is 2.70 eV with the supercell's settings. Unless it is said below, a deep level stays put while those edges move, so its depth changes by that edge's shift.", "The defect's levels aren't settled, since at a charge of +3 a run didn't finish or didn't settle, and at a charge of −3 the whole cell rearranged. Started from the same rearrangement, the perfect supercell gains nothing that matters in PBEsol, so the rearrangement is the defect's own, and reaches too far for this cell.", "The study goes on without counting those runs of the defect, so none of the numbers below is settled. That leaves no calculated state at a charge of +3, though one there may be stable. It may lie far lower, so any formation energy below may be far too high, and any charge beyond those that were calculated is a guess. As the Fermi level rises through the gap, the defect's charge goes from +1 to 0, then −1. (+1/0) lies 1.20 eV above the valence-band top and 2.78 eV below the conduction-band bottom. (0/−1) lies 3.16 eV above the valence-band top and 0.83 eV below the conduction-band bottom.", "At a charge of +1, with two unpaired electrons and 77% of the atoms' spin on one Ni, it has 4 Br at 2.43 Å, where Cu had 4 Br at 2.44 Å. At a charge of 0, with one unpaired electron and 96% of the atoms' spin on one Ni, it has 4 Br at 2.42 to 2.48 Å, where Cu had 4 Br at 2.44 Å. At a charge of −1, it has 3 Br at 2.25 to 2.61 Å and 1 Al at 2.35 Å, where Cu had 4 Br at 2.44 Å (of which 1 Br is now 3.07 Å away), and lies 0.9 Å off the site.", "Formation energy, not settled: 1.29 eV with the Fermi level in mid-gap (0.09 eV at the valence-band top and 0.46 eV at the conduction-band bottom), with chemical potentials, counted from the elements at 0 K, of −0.51 eV for Ni and 0.00 eV for Cu, in equilibrium with elemental Cu, solid AlBr₃ (structure by analogy) and solid NiBr₂ from the Materials Project. By these energies the crystal can't form from Br₂ at 1000 K and 1 bar (−1.08 eV for Br), so the growth that needs the least of that gas is taken, whether or not it is the best.", "At a charge of +1 the defect can capture an electron from the conduction-band bottom, which frees 2.78 eV. Its luminescence isn't settled, since its levels aren't, so these numbers are only for information. The atoms then move, by 1.8 amu^½ Å in mass-weighted distance, and give 0.22 eV to phonons, so the emission peaks at 2.56 eV. Of that relaxation, 0.12 eV is the correction for the cell's size, mostly for the ions' polarisation beyond it. The motion and its forces are only those within the cell. By the forces that set off that motion, the phonons' mean energy is 38 meV, and so the Huang–Rhys factor is 5.8. That makes the band 0.22 eV wide at half its height in the cold, and 0.27 eV at 300 K. The two states' parabolas cross 7.4 eV up, which is the classical barrier to capture without light. Any error in HSE06's gap passes into these energies.", "At a charge of −3 at least one starting structure didn't settle, or rearranged the whole cell, and is left out. Where Ni has a partly filled d or f shell, its levels are less sure, since r²SCAN misplaces such a shell.", "These further numbers aren't settled. Another state at a charge of −3 isn't counted, since the whole cell rearranged. If it is counted, then by r²SCAN+rVV10's own states, at +2, +1, 0, −1, −2 and −3, the uncounted state at a charge of −3 misses being stable by 1.39 eV."]}, "run_times": {"this_property": ["Our DFT code, r²SCAN single point, 2 runs (12 atoms): 8 s (36 k-points) and 15 s (128 k-points) on 4 vCPUs (AMD EPYC).", "Our DFT code, r²SCAN single point with band energies, 3 runs (12 atoms): from 6 s (36 k-points, bands at 6 k-points) to 17 s (36 k-points, bands at 43 k-points) on 4 vCPUs (AMD EPYC), summing to 37 s.", "Our DFT code, HSE06 single point with band energies (12 atoms, 32 k-points, bands at 1 k-point): 52 s on 16 vCPUs (AMD EPYC).", "Our DFT code, r²SCAN DFPT Γ-point phonons, permittivity and Born charges with their ground state (12 atoms, 75 k-points, further k-points of its own for the field's response): 38 s on 16 vCPUs (AMD EPYC).", "pydefect, finite-size charge corrections, 37 runs: 1 to 3 s each on 4 vCPUs, summing to 71 s.", "Its runs, timed or not, include those on the perfect crystal, and any on an element, but not those behind its hull of competing phases."]}}